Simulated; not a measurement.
{"formula": "K2NaGaP2", "space_group": "Ibam", "property": "spin–orbit splittings at the band edges", "method": {"name": "r²SCAN with spin–orbit coupling", "program": "dft", "known_error": "In our tests on 11 semiconductors with no atom heavier than tellurium, r²SCAN's split-off energies were typically 5% under the measured ones (in Carrier and Wei, arXiv:cond-mat/0403409), while its gaps are usually too narrow, and its spin splittings have had only one test against measurement (Sakano et al., arXiv:1205.3005)."}, "notes": ["The bands, and so the gap, were made self-consistent with spin–orbit coupling, with no atom moved.", "The crystal has an inversion, which with time reversal keeps every level twofold, so no band's spins are split.", "Coordinates of k are in the reciprocal axes of the conventional cell.", "The remaining notes are on the crystal's structure and ground state.", "The gap in r²SCAN+rVV10 is typically 20 to 30% too narrow, by our tests."], "structure": {"cell": {"a": 6.54, "b": 14.387, "c": 6.35}, "sites": [["K", "8j", 0.2407, 0.1741, 0], ["Na", "4a", 0, 0, 0.25], ["Ga", "4b", 0.5, 0, 0.25], ["P", "8j", 0.2, 0.4075, 0]], "relaxed_in": "r²SCAN+rVV10", "starting_structure": "a measured one from the Crystallography Open Database"}, "values": {"r²SCAN_gap_without_the_coupling_eV": 1.85, "r²SCAN_gap_with_the_coupling_eV": 1.85, "valence_top_at": "near k = (0, 0.33, 0)", "conduction_bottom_at": "near k = (0, 1, 0.29)", "valence_spin_splitting_meV": 0, "valence_spin_splitting_coefficient_α_eV_Å": 0, "conduction_spin_splitting_meV": 0, "conduction_spin_splitting_coefficient_α_eV_Å": 0}, "ground_state": {"method": "r²SCAN+rVV10", "program": "dft", "energy_above_hull_meV_per_atom": 0, "magnetic_order": "none"}, "notes_on_the_results": {"notes": ["Without the coupling, neither edge is a threefold level that lies clear of the other bands, so no split-off energy is given."]}, "run_times": {"this_property": ["r²SCAN single point, 2 runs (12 atoms): 8 s (32 k-points) and 14 s (128 k-points) on 4 vCPUs (AMD EPYC).", "r²SCAN single point with band energies (12 atoms, 32 k-points, bands at 61 k-points): 8 s on 16 vCPUs (AMD EPYC).", "r²SCAN single point with band energies, 2 runs (12 atoms, 32 k-points): 12 s (bands at 20 k-points) and 17 s (bands at 47 k-points) on 4 vCPUs (AMD EPYC).", "r²SCAN+SOC single point with band energies (12 atoms, 32 k-points, with a search for the band edges over many further k-points): 13 s on 16 vCPUs (AMD EPYC).", "Together these used 9.0 vCPU-minutes."]}}